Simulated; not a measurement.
{"formula": "Au4Ga2Bi3", "space_group": "C2/m", "property": "Mössbauer parameters", "of": {"nucleus": "197Au"}, "method": {"name": "r²SCAN", "program": "dft", "known_error": "Those of linear gold(I) were 11 to 38% too small, and those of square-planar gold(III) up to 1.9 mm/s off, most of all where the measured one is near zero."}, "notes": ["Spin–orbit coupling is left out, which can move the gradients at and beside Au and Bi. In our tests it moved some heavy elements' by next to nothing, and Bi's in Bi₂Se₃ by over half.", "The line was fitted to shifts from −1.47 to +2.45 mm/s, so one outside that range may be further off."], "values": {"sites": {"Au1": {"isomer_shift_mm_per_s": null, "quadrupole_splitting_mm_per_s": 1.89, "Vzz_1e21_V_per_m2": 16.3, "asymmetry": 0.78, "Vzz_axis": "at 70° to its shortest bond (to Ga)"}, "Au2": {"isomer_shift_mm_per_s": null, "quadrupole_splitting_mm_per_s": -1.78, "Vzz_1e21_V_per_m2": -16.7, "asymmetry": 0.18, "Vzz_axis": "at 17° to its shortest bond (to Ga)"}}}, "structure": {"cell": {"a": 12.453, "b": 4.067, "c": 8.728, "beta": 113.14}, "sites": [["Au", "4i", 0.0784, 0, 0.3852], ["Au", "4i", 0.3077, 0, 0.9213], ["Ga", "4i", 0.2926, 0, 0.6232], ["Bi", "2a", 0, 0, 0], ["Bi", "4i", 0.3909, 0, 0.2748]], "relaxed_in": "r²SCAN", "starting_structure": "a calculated one from the Alexandria database"}, "ground_state": {"method": "r²SCAN", "program": "dft", "energy_above_hull_meV_per_atom": 71, "magnetic_order": "none"}, "notes_on_the_results": {"notes": ["The parameters are for atoms at rest. Velocities are for the γ ray of 77.3 keV. The splitting has the sign of eQVzz, for the ground level's tabulated quadrupole moment Q of +547 mb (Stone, IAEA, INDC(NDS)-0833, 2021). A site's number counts its element's sites in the structure's order.", "At Au1 the isomer shift comes out as +3.99 mm/s.", "At Au2 the isomer shift comes out as +3.42 mm/s.", "By Löwdin's projections in the DFT code, Au1's d orbitals hold 9.62 electrons, and dxy + dx²−y² − (dxz + dyz)/2 − dz² is −0.08, with z along the axis of Vzz; Au2's d orbitals hold 9.65 electrons, and dxy + dx²−y² − (dxz + dyz)/2 − dz² is +0.08, with z along the axis of Vzz. These counts move charge from anions to cations, so they compare only between sites with like neighbours, and to about 0.03 electron. A positive imbalance makes Vzz more positive, but uneven p orbitals, which aren't counted, often outweigh it.", "The isomer shift is against a source in Pt, from the density at the nucleus by a straight line that is fitted to the measured shifts of 12 sites. It misses those by nearly a fifth of their range, so the shift isn't given as a value."]}, "run_times": {"this_property": ["r²SCAN single point with electric field gradients (9 atoms, 1,920 k-points): 57 s on 16 vCPUs (Intel Xeon).", "r²SCAN single point with electric field gradients on a coarser k-mesh as a check (9 atoms, 972 k-points): 1.8 min on 4 vCPUs (Intel Xeon).", "r²SCAN single point (9 atoms, 480 k-points): 14 s on 16 vCPUs (AMD EPYC).", "Together these used 26 vCPU-minutes."]}}